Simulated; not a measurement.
{"series": "Capture at the levels of Ge_C–S_C in diamond", "what_changes": "the charge", "about": "These values are gathered from the members' own records, and the series may have further members that aren't given here. A pair of members is compared in the methods that have both. The methods disagree on it if two put it in opposite orders, each by more than any stated margin, and it's otherwise too close to tell if one is within that margin. Signs are counted likewise. A percentage is null where the mean size is within the margin. Agreement between methods doesn't show that they're right.", "quantities": [{"quantity": "the level above the valence band, in eV", "methods_and_checks": ["DFT, in supercells of 120 to 224 sites, with the screened hybrid HSE06, r²SCAN with 1/ε∞ of exact exchange (DD-r²SCAN), the middle-range hybrid HISS and plain r²SCAN. Each has its own band edges and its own curves, along the line between the two charges' minima. A small v is a vacancy. HSE06's levels passed their lab check, missing 55 measured ones, mostly in Si, Ge and GaN, by 0.13 eV on average (10% of the gap), while HISS's and r²SCAN's failed it. HSE06's differences within a host missed by 0.14 eV, nearly their own mean size, its only three in oxides were about 0.4 eV too shallow, and no gate oxide or silicon nitride was checked."], "members": [{"member": "(+2/+1)", "note": "Its own record has further notes.", "HSE06": 2.31, "DD-r²SCAN": 2.4, "HISS": 2.73, "r²SCAN": 1.74}, {"member": "(+1/0)", "note": "Its own record has further notes.", "HSE06": 3.38, "DD-r²SCAN": 3.61, "HISS": 3.88, "r²SCAN": 2.91}, {"member": "(0/-1)", "note": "Its own record has further notes.", "HSE06": 5.02, "DD-r²SCAN": 5.1, "HISS": 5.56, "r²SCAN": 4.32}], "agreement": {"margin": 0.03, "all methods": {"on_each_member's_sign": {"agree": 3, "disagree": 0}, "on_each_pair's_order": {"agree": 3, "disagree": 0}}, "DD-r²SCAN against HSE06": {"on_each_member's_sign": {"agree": 3, "disagree": 0}, "on_each_pair's_order": {"agree": 3, "disagree": 0}, "mean_difference": 0.133, "mean_absolute_difference_as_percent_of_the_mean_size": 3.7, "mean_absolute_difference_in_changes_between_members_as_percent_of_their_mean_size": 5.5}, "HISS against HSE06": {"on_each_member's_sign": {"agree": 3, "disagree": 0}, "on_each_pair's_order": {"agree": 3, "disagree": 0}, "mean_difference": 0.487, "mean_absolute_difference_as_percent_of_the_mean_size": 13.6, "mean_absolute_difference_in_changes_between_members_as_percent_of_their_mean_size": 4.4}, "r²SCAN against HSE06": {"on_each_member's_sign": {"agree": 3, "disagree": 0}, "on_each_pair's_order": {"agree": 3, "disagree": 0}, "mean_difference": -0.58, "mean_absolute_difference_as_percent_of_the_mean_size": 16.2, "mean_absolute_difference_in_changes_between_members_as_percent_of_their_mean_size": 8.5}}}, {"quantity": "the mean of the two charges' relaxation energies, in eV", "methods_and_checks": ["DFT, in supercells of 120 to 224 sites, with the screened hybrid HSE06, r²SCAN with 1/ε∞ of exact exchange (DD-r²SCAN), the middle-range hybrid HISS and plain r²SCAN. Each has its own band edges and its own curves, along the line between the two charges' minima. A small v is a vacancy. These missed their lab check: 20 in HSE06, mostly in GaN, were too large by 0.17 eV on average (53% of their mean), as an offset and not a factor, though changes within a host were good to 28%."], "members": [{"member": "(+2/+1)", "note": "Its own record has further notes.", "HSE06": 0.71, "DD-r²SCAN": 0.72, "HISS": 0.74, "r²SCAN": 0.68}, {"member": "(+1/0)", "note": "Its own record has further notes.", "HSE06": 0.6, "DD-r²SCAN": 0.61, "HISS": 0.68, "r²SCAN": 0.53}, {"member": "(0/-1)", "note": "Its own record has further notes. r²SCAN's rests on an extended curve.", "HSE06": 0.62, "DD-r²SCAN": 0.67, "HISS": 0.79, "r²SCAN": 0.52}], "agreement": {"margin": 0.03, "all methods": {"on_each_member's_sign": {"agree": 3, "disagree": 0}}, "DD-r²SCAN against HSE06": {"on_each_member's_sign": {"agree": 3, "disagree": 0}, "on_each_pair's_order": {"disagree": 0}, "mean_difference": 0.0233, "mean_absolute_difference_as_percent_of_the_mean_size": 3.6, "mean_absolute_difference_in_changes_between_members_as_percent_of_their_mean_size": 36.4}, "HISS against HSE06": {"on_each_member's_sign": {"agree": 3, "disagree": 0}, "mean_difference": 0.0933, "mean_absolute_difference_as_percent_of_the_mean_size": 14.5, "mean_absolute_difference_in_changes_between_members_as_percent_of_their_mean_size": 127.3}, "r²SCAN against HSE06": {"on_each_member's_sign": {"agree": 3, "disagree": 0}, "on_each_pair's_order": {"disagree": 0}, "mean_difference": -0.0667, "mean_absolute_difference_as_percent_of_the_mean_size": 10.4, "mean_absolute_difference_in_changes_between_members_as_percent_of_their_mean_size": 63.6}}}, {"quantity": "the classical barrier to capturing an electron, in eV, where the level is in the gap and the curves give one under 2.5", "methods_and_checks": ["DFT, in supercells of 120 to 224 sites, with the screened hybrid HSE06, r²SCAN with 1/ε∞ of exact exchange (DD-r²SCAN), the middle-range hybrid HISS and plain r²SCAN. Each has its own band edges and its own curves, along the line between the two charges' minima. A small v is a vacancy. These missed their lab check: half of 16 in HSE06 were 0.12 to 2.3 eV where the measured activation energy is under 0.09, so a high one doesn't show that the real capture is slow."], "members": [{"member": "(+2/+1)", "note": "Its own record has further notes. HSE06's, DD-r²SCAN's, HISS's and r²SCAN's rest on an extended curve."}, {"member": "(+1/0)", "note": "Its own record has further notes. HSE06's is not found, as the level stops moving."}, {"member": "(0/-1)", "note": "Its own record has further notes.", "HSE06": 0.04, "DD-r²SCAN": 0.0, "HISS": 0.02}]}]}